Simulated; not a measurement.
{"formula": "CuF3", "space_group": "Im-3", "property": "Bader charges", "method": {"name": "r²SCAN, with Bader's analysis of the density", "program": "our DFT code", "known_error": "In our tests on over 100 crystals, our DFT code's and VASP's mean charges of an element differed by 0.01 e in the median, and by about 0.3 e at most, in perchlorates, where our DFT code's match a calculation with all the electrons."}, "notes": ["A Bader charge is not an oxidation state: in a salt it's usually smaller, and in an alloy it also counts how the atoms share the space.", "Our own script averages the atoms' charges, and gives any maximum of the density on a bond between two like atoms of a non-metal or metalloid to those atoms.", "The remaining notes are on the crystal's structure and ground state.", "r²SCAN can choose the wrong magnetic order, or give one to a crystal that really has none."], "caution": "The crystal's structure or ground state is in some doubt; see the notes after the results.", "structure": {"cell": {"a": 7.2}, "sites": [["Cu", "8c", 0.25, 0.25, 0.25], ["F", "24g", 0, 0.1943, 0.297]], "relaxed_in": "r²SCAN", "starting_structure": "a calculated one from the Open Quantum Materials Database"}, "values": {"mean_charges_e": {"Cu": 1.8, "F": -0.6}, "mean_basin_volumes_Å3": {"Cu": 6.9, "F": 13.1}}, "ground_state": {"method": "r²SCAN", "program": "our DFT code", "energy_above_hull_meV_per_atom": 12, "magnetic_order": "antiferromagnetic"}, "notes_on_the_results": {"notes": ["The remaining notes are on the crystal's structure and ground state.", "The crystal lies 12 meV per atom above another structure of this formula, one from our own calculations in space group R-3c.", "Without a U, the gap in r²SCAN of a compound with moments on an open d shell can be several times too narrow."]}, "run_times": {"this_property": ["Our DFT code, r²SCAN single point with Bader charges (32 atoms, 5×5×5 k-mesh, spin-polarised): 15 s on 16 vCPUs (AMD EPYC)."]}}